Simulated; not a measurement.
{"formula": "NaSrCrF6", "space_group": "P2_1/c", "property": "infrared spectrum", "method": {"name": "r²SCAN+U (U = 1 eV on Cr), from the harmonic vibrations at Γ and the Born charges, with those charges from Berry phases, and with the electronic permittivity in HSE06", "program": "dft", "known_error": "In our tests of r²SCAN on 200 measured infrared and Raman lines of 41 crystals, half of the frequencies were within 1.6% and nine in ten within 7%, soft ones worst, but no intensity was compared with a measurement; none of those tests was on a magnet."}, "notes": ["In our tests HSE06's electronic permittivity was 5% below the measured one in MnO, and 7 to 25% below PBEsol+U's in four oxides.", "By symmetry, the optical modes are 27Ag + 27Bg, seen in Raman spectra alone; and 26Au + 25Bu, seen in infrared spectra alone.", "Only a few kinds of bond are examined in naming a mode's motion, so it may also stretch others.", "The lines are at their harmonic, transverse frequencies. Stability away from Γ wasn't calculated. Intensities are areas, averaged over directions and for a mole of the formula as it's written. A relative one has the largest as 100, and is null where symmetry forbids the line. Brackets give the direction of the field that is absorbed. Only the main shares of the kinetic energy are given.", "The remaining notes are on the crystal's structure and ground state.", "In our tests on five chlorides and bromides, the gap in r²SCAN with a U was up to 1.5 eV too narrow. We have tested no fluoride, whose gap may be several eV too narrow.", "r²SCAN+U can choose the wrong magnetic order, or give one to a crystal that really has none."], "caution": "Some of these results are doubtful; see the notes after them.", "structure": {"cell": {"a": 5.566, "b": 9.248, "c": 9.6, "beta": 93.34}, "sites": [["Na", "4e", 0.2232, 0.0458, 0.3956], ["Sr", "4e", 0.2648, 0.6728, 0.5106], ["Cr", "4e", 0.2679, 0.0801, 0.7353], ["F", "4e", 0.0326, 0.0225, 0.8621], ["F", "4e", 0.0232, 0.1802, 0.6283], ["F", "4e", 0.1832, 0.5879, 0.124], ["F", "4e", 0.3554, 0.2384, 0.8516], ["F", "4e", 0.4976, 0.6297, 0.8939], ["F", "4e", 0.4946, 0.0257, 0.1517]], "relaxed_in": "r²SCAN+U (U = 1 eV on Cr)", "starting_structure": "a measured one from the Crystallography Open Database"}, "values": {"infrared_active_lines": 51, "strongest_line_cm-1": 515, "its_intensity_km_per_mol": 466, "total_intensity_km_per_mol": 2174, "highest_polar_longitudinal_frequency_cm-1": 629, "lines": [{"frequency_cm-1": 39, "symmetry": "Ag", "relative_intensity": null, "raman_active": true, "kinetic_energy": "F 59%, Na 32%"}, {"frequency_cm-1": 44, "symmetry": "Bg", "relative_intensity": null, "raman_active": true, "kinetic_energy": "F 68%, Na 22%"}, {"frequency_cm-1": 46, "symmetry": "Au (∥ b)", "relative_intensity": 0, "raman_active": false, "kinetic_energy": "F 76%, Sr 17%", "motion": "turns CrF₆ groups"}, {"frequency_cm-1": 51, "symmetry": "Bu (⊥ b)", "relative_intensity": 3, "raman_active": false, "kinetic_energy": "F 81%, Na 16%", "motion": "turns CrF₆ groups"}, {"frequency_cm-1": 56, "symmetry": "Ag", "relative_intensity": null, "raman_active": true, "kinetic_energy": "F 81%", "motion": "turns CrF₆ groups"}, {"frequency_cm-1": 63, "symmetry": "Bg", "relative_intensity": null, "raman_active": true, "kinetic_energy": "F 61%, Sr 26%"}, {"frequency_cm-1": 65, "symmetry": "Au (∥ b)", "relative_intensity": 0, "raman_active": false, "kinetic_energy": "Na 70%"}, {"frequency_cm-1": 77, "symmetry": "Bg", "relative_intensity": null, "raman_active": true, "kinetic_energy": "F 46%, Na 38%"}, {"frequency_cm-1": 78, "symmetry": "Bu (⊥ b)", "relative_intensity": 4, "raman_active": false, "kinetic_energy": "Na 45%, F 39%, Sr 15%"}, {"frequency_cm-1": 80, "symmetry": "Ag", "relative_intensity": null, "raman_active": true, "kinetic_energy": "F 43%, Na 34%"}, {"frequency_cm-1": 84, "symmetry": "Bu (⊥ b)", "relative_intensity": 12, "raman_active": false, "kinetic_energy": "F 45%, Na 30%, Sr 24%"}, {"frequency_cm-1": 86, "symmetry": "Ag", "relative_intensity": null, "raman_active": true, "kinetic_energy": "F 60%, Na 20%, Cr 16%"}, {"frequency_cm-1": 89, "symmetry": "Au (∥ b)", "relative_intensity": 0, "raman_active": false, "kinetic_energy": "F 64%, Cr 16%"}, {"frequency_cm-1": 96, "symmetry": "Bg", "relative_intensity": null, "raman_active": true, "kinetic_energy": "Na 38%, F 35%, Sr 16%"}, {"frequency_cm-1": 99, "symmetry": "Au (∥ b)", "relative_intensity": 0, "raman_active": false, "kinetic_energy": "F 60%, Sr 34%"}, {"frequency_cm-1": 100, "symmetry": "Ag", "relative_intensity": null, "raman_active": true, "kinetic_energy": "F 44%, Sr 34%"}, {"frequency_cm-1": 108, "symmetry": "Ag", "relative_intensity": null, "raman_active": true, "kinetic_energy": "Sr 60%, F 23%"}, {"frequency_cm-1": 111, "symmetry": "Au (∥ b)", "relative_intensity": 0, "raman_active": false, "kinetic_energy": "F 68%, Cr 19%", "motion": "shifts CrF₆ groups"}, {"frequency_cm-1": 116, "symmetry": "Bu (⊥ b)", "relative_intensity": 13, "raman_active": false, "kinetic_energy": "Sr 56%, F 33%"}, {"frequency_cm-1": 118, "symmetry": "Bg", "relative_intensity": null, "raman_active": true, "kinetic_energy": "F 66%, Sr 20%"}, {"frequency_cm-1": 121, "symmetry": "Ag", "relative_intensity": null, "raman_active": true, "kinetic_energy": "F 40%, Sr 40%"}, {"frequency_cm-1": 130, "symmetry": "Bu (⊥ b)", "relative_intensity": 7, "raman_active": false, "kinetic_energy": "F 60%, Cr 30%", "motion": "shifts CrF₆ groups"}, {"frequency_cm-1": 132, "symmetry": "Bg", "relative_intensity": null, "raman_active": true, "kinetic_energy": "Sr 76%, F 20%"}, {"frequency_cm-1": 134, "symmetry": "Ag", "relative_intensity": null, "raman_active": true, "kinetic_energy": "F 57%, Sr 31%"}, {"frequency_cm-1": 134, "symmetry": "Au (∥ b)", "relative_intensity": 9, "raman_active": false, "kinetic_energy": "F 66%, Sr 17%"}, {"frequency_cm-1": 143, "symmetry": "Bg", "relative_intensity": null, "raman_active": true, "kinetic_energy": "F 52%, Sr 28%"}, {"frequency_cm-1": 144, "symmetry": "Au (∥ b)", "relative_intensity": 0, "raman_active": false, "kinetic_energy": "Sr 48%, F 46%"}, {"frequency_cm-1": 152, "symmetry": "Au (∥ b)", "relative_intensity": 0, "raman_active": false, "kinetic_energy": "Sr 45%, F 43%"}, {"frequency_cm-1": 154, "symmetry": "Ag", "relative_intensity": null, "raman_active": true, "kinetic_energy": "Sr 47%, F 39%"}, {"frequency_cm-1": 154, "symmetry": "Bg", "relative_intensity": null, "raman_active": true, "kinetic_energy": "F 63%, Cr 24%", "motion": "shifts CrF₆ groups"}, {"frequency_cm-1": 158, "symmetry": "Bu (⊥ b)", "relative_intensity": 14, "raman_active": false, "kinetic_energy": "Sr 51%, F 43%"}, {"frequency_cm-1": 164, "symmetry": "Bg", "relative_intensity": null, "raman_active": true, "kinetic_energy": "Sr 76%"}, {"frequency_cm-1": 164, "symmetry": "Au (∥ b)", "relative_intensity": 6, "raman_active": false, "kinetic_energy": "F 56%, Sr 24%"}, {"frequency_cm-1": 168, "symmetry": "Bu (⊥ b)", "relative_intensity": 3, "raman_active": false, "kinetic_energy": "F 39%, Sr 35%, Na 24%"}, {"frequency_cm-1": 174, "symmetry": "Bu (⊥ b)", "relative_intensity": 16, "raman_active": false, "kinetic_energy": "F 75%"}, {"frequency_cm-1": 175, "symmetry": "Ag", "relative_intensity": null, "raman_active": true, "kinetic_energy": "F 55%, Sr 38%"}, {"frequency_cm-1": 177, "symmetry": "Bg", "relative_intensity": null, "raman_active": true, "kinetic_energy": "F 81%, Cr 16%"}, {"frequency_cm-1": 178, "symmetry": "Au (∥ b)", "relative_intensity": 8, "raman_active": false, "kinetic_energy": "F 46%, Sr 32%, Na 20%"}, {"frequency_cm-1": 179, "symmetry": "Bu (⊥ b)", "relative_intensity": 2, "raman_active": false, "kinetic_energy": "F 71%"}, {"frequency_cm-1": 196, "symmetry": "Au (∥ b)", "relative_intensity": 0, "raman_active": false, "kinetic_energy": "F 77%", "motion": "bends CrF₆ groups"}, {"frequency_cm-1": 199, "symmetry": "Bg", "relative_intensity": null, "raman_active": true, "kinetic_energy": "F 71%", "motion": "bends CrF₆ groups"}, {"frequency_cm-1": 201, "symmetry": "Bu (⊥ b)", "relative_intensity": 2, "raman_active": false, "kinetic_energy": "F 55%, Na 39%"}, {"frequency_cm-1": 201, "symmetry": "Ag", "relative_intensity": null, "raman_active": true, "kinetic_energy": "F 66%, Na 25%", "motion": "bends CrF₆ groups"}, {"frequency_cm-1": 208, "symmetry": "Bg", "relative_intensity": null, "raman_active": true, "kinetic_energy": "F 72%, Na 19%", "motion": "bends CrF₆ groups"}, {"frequency_cm-1": 216, "symmetry": "Bu (⊥ b)", "relative_intensity": 5, "raman_active": false, "kinetic_energy": "F 84%", "motion": "bends CrF₆ groups"}, {"frequency_cm-1": 220, "symmetry": "Ag", "relative_intensity": null, "raman_active": true, "kinetic_energy": "F 69%, Na 27%", "motion": "bends CrF₆ groups"}, {"frequency_cm-1": 226, "symmetry": "Bu (⊥ b)", "relative_intensity": 6, "raman_active": false, "kinetic_energy": "F 72%, Na 22%", "motion": "bends CrF₆ groups"}, {"frequency_cm-1": 227, "symmetry": "Bg", "relative_intensity": null, "raman_active": true, "kinetic_energy": "F 53%, Na 37%"}, {"frequency_cm-1": 227, "symmetry": "Au (∥ b)", "relative_intensity": 2, "raman_active": false, "kinetic_energy": "F 67%, Na 29%", "motion": "bends CrF₆ groups"}, {"frequency_cm-1": 234, "symmetry": "Ag", "relative_intensity": null, "raman_active": true, "kinetic_energy": "F 82%", "motion": "bends CrF₆ groups"}, {"frequency_cm-1": 235, "symmetry": "Au (∥ b)", "relative_intensity": 5, "raman_active": false, "kinetic_energy": "F 48%, Na 40%"}, {"frequency_cm-1": 237, "symmetry": "Ag", "relative_intensity": null, "raman_active": true, "kinetic_energy": "Na 56%, F 37%"}, {"frequency_cm-1": 240, "symmetry": "Bg", "relative_intensity": null, "raman_active": true, "kinetic_energy": "F 61%, Na 30%", "motion": "bends CrF₆ groups"}, {"frequency_cm-1": 242, "symmetry": "Bu (⊥ b)", "relative_intensity": 5, "raman_active": false, "kinetic_energy": "F 78%", "motion": "bends CrF₆ groups"}, {"frequency_cm-1": 243, "symmetry": "Au (∥ b)", "relative_intensity": 2, "raman_active": false, "kinetic_energy": "F 91%", "motion": "bends CrF₆ groups"}, {"frequency_cm-1": 249, "symmetry": "Bg", "relative_intensity": null, "raman_active": true, "kinetic_energy": "F 72%, Na 25%", "motion": "bends CrF₆ groups"}, {"frequency_cm-1": 254, "symmetry": "Ag", "relative_intensity": null, "raman_active": true, "kinetic_energy": "F 86%", "motion": "bends CrF₆ groups"}, {"frequency_cm-1": 255, "symmetry": "Bu (⊥ b)", "relative_intensity": 3, "raman_active": false, "kinetic_energy": "F 77%, Na 17%", "motion": "bends CrF₆ groups"}, {"frequency_cm-1": 268, "symmetry": "Bg", "relative_intensity": null, "raman_active": true, "kinetic_energy": "F 88%", "motion": "bends CrF₆ groups"}, {"frequency_cm-1": 269, "symmetry": "Ag", "relative_intensity": null, "raman_active": true, "kinetic_energy": "F 85%", "motion": "bends CrF₆ groups"}, {"frequency_cm-1": 272, "symmetry": "Au (∥ b)", "relative_intensity": 0, "raman_active": false, "kinetic_energy": "F 77%", "motion": "bends CrF₆ groups"}, {"frequency_cm-1": 280, "symmetry": "Au (∥ b)", "relative_intensity": 0, "raman_active": false, "kinetic_energy": "F 83%", "motion": "bends CrF₆ groups"}, {"frequency_cm-1": 285, "symmetry": "Bg", "relative_intensity": null, "raman_active": true, "kinetic_energy": "F 82%", "motion": "bends CrF₆ groups"}, {"frequency_cm-1": 285, "symmetry": "Bu (⊥ b)", "relative_intensity": 1, "raman_active": false, "kinetic_energy": "F 79%, Cr 16%", "motion": "bends CrF₆ groups"}, {"frequency_cm-1": 286, "symmetry": "Ag", "relative_intensity": null, "raman_active": true, "kinetic_energy": "F 88%", "motion": "bends CrF₆ groups"}, {"frequency_cm-1": 292, "symmetry": "Ag", "relative_intensity": null, "raman_active": true, "kinetic_energy": "F 90%", "motion": "bends CrF₆ groups"}, {"frequency_cm-1": 297, "symmetry": "Bu (⊥ b)", "relative_intensity": 0, "raman_active": false, "kinetic_energy": "F 92%", "motion": "bends CrF₆ groups"}, {"frequency_cm-1": 300, "symmetry": "Au (∥ b)", "relative_intensity": 2, "raman_active": false, "kinetic_energy": "F 84%", "motion": "bends CrF₆ groups"}, {"frequency_cm-1": 305, "symmetry": "Bu (⊥ b)", "relative_intensity": 3, "raman_active": false, "kinetic_energy": "F 80%", "motion": "bends CrF₆ groups"}, {"frequency_cm-1": 305, "symmetry": "Bg", "relative_intensity": null, "raman_active": true, "kinetic_energy": "F 86%", "motion": "bends CrF₆ groups"}, {"frequency_cm-1": 307, "symmetry": "Ag", "relative_intensity": null, "raman_active": true, "kinetic_energy": "F 73%, Cr 15%", "motion": "bends CrF₆ groups"}, {"frequency_cm-1": 308, "symmetry": "Bg", "relative_intensity": null, "raman_active": true, "kinetic_energy": "F 89%", "motion": "bends CrF₆ groups"}, {"frequency_cm-1": 312, "symmetry": "Ag", "relative_intensity": null, "raman_active": true, "kinetic_energy": "F 87%", "motion": "bends CrF₆ groups"}, {"frequency_cm-1": 313, "symmetry": "Au (∥ b)", "relative_intensity": 0, "raman_active": false, "kinetic_energy": "F 80%", "motion": "bends CrF₆ groups"}, {"frequency_cm-1": 320, "symmetry": "Bg", "relative_intensity": null, "raman_active": true, "kinetic_energy": "F 85%", "motion": "bends CrF₆ groups"}, {"frequency_cm-1": 321, "symmetry": "Bu (⊥ b)", "relative_intensity": 7, "raman_active": false, "kinetic_energy": "F 78%, Cr 16%", "motion": "bends CrF₆ groups"}, {"frequency_cm-1": 321, "symmetry": "Au (∥ b)", "relative_intensity": 13, "raman_active": false, "kinetic_energy": "F 76%, Cr 20%", "motion": "bends CrF₆ groups"}, {"frequency_cm-1": 334, "symmetry": "Bg", "relative_intensity": null, "raman_active": true, "kinetic_energy": "F 76%", "motion": "bends CrF₆ groups"}, {"frequency_cm-1": 345, "symmetry": "Bu (⊥ b)", "relative_intensity": 3, "raman_active": false, "kinetic_energy": "F 77%", "motion": "bends CrF₆ groups"}, {"frequency_cm-1": 348, "symmetry": "Ag", "relative_intensity": null, "raman_active": true, "kinetic_energy": "F 78%", "motion": "bends CrF₆ groups"}, {"frequency_cm-1": 350, "symmetry": "Au (∥ b)", "relative_intensity": 0, "raman_active": false, "kinetic_energy": "F 75%", "motion": "bends CrF₆ groups"}, {"frequency_cm-1": 437, "symmetry": "Au (∥ b)", "relative_intensity": 2, "raman_active": false, "kinetic_energy": "F 95%", "motion": "stretches Cr–F antisymmetrically"}, {"frequency_cm-1": 441, "symmetry": "Bu (⊥ b)", "relative_intensity": 2, "raman_active": false, "kinetic_energy": "F 96%", "motion": "stretches Cr–F antisymmetrically"}, {"frequency_cm-1": 444, "symmetry": "Bg", "relative_intensity": null, "raman_active": true, "kinetic_energy": "F 97%", "motion": "stretches Cr–F antisymmetrically"}, {"frequency_cm-1": 448, "symmetry": "Ag", "relative_intensity": null, "raman_active": true, "kinetic_energy": "F 95%", "motion": "stretches Cr–F antisymmetrically"}, {"frequency_cm-1": 453, "symmetry": "Ag", "relative_intensity": null, "raman_active": true, "kinetic_energy": "F 94%", "motion": "stretches Cr–F antisymmetrically"}, {"frequency_cm-1": 457, "symmetry": "Bg", "relative_intensity": null, "raman_active": true, "kinetic_energy": "F 95%", "motion": "stretches Cr–F antisymmetrically"}, {"frequency_cm-1": 462, "symmetry": "Bu (⊥ b)", "relative_intensity": 12, "raman_active": false, "kinetic_energy": "F 92%", "motion": "stretches Cr–F antisymmetrically"}, {"frequency_cm-1": 463, "symmetry": "Au (∥ b)", "relative_intensity": 0, "raman_active": false, "kinetic_energy": "F 89%", "motion": "stretches Cr–F antisymmetrically"}, {"frequency_cm-1": 510, "symmetry": "Ag", "relative_intensity": null, "raman_active": true, "kinetic_energy": "F 63%, Cr 36%", "motion": "stretches Cr–F antisymmetrically"}, {"frequency_cm-1": 515, "symmetry": "Bu (⊥ b)", "relative_intensity": 100, "raman_active": false, "kinetic_energy": "F 55%, Cr 45%", "motion": "stretches Cr–F antisymmetrically"}, {"frequency_cm-1": 516, "symmetry": "Au (∥ b)", "relative_intensity": 54, "raman_active": false, "kinetic_energy": "F 70%, Cr 29%", "motion": "stretches Cr–F antisymmetrically"}, {"frequency_cm-1": 521, "symmetry": "Bg", "relative_intensity": null, "raman_active": true, "kinetic_energy": "F 63%, Cr 36%", "motion": "stretches Cr–F antisymmetrically"}, {"frequency_cm-1": 523, "symmetry": "Au (∥ b)", "relative_intensity": 10, "raman_active": false, "kinetic_energy": "F 55%, Cr 45%", "motion": "stretches Cr–F antisymmetrically"}, {"frequency_cm-1": 537, "symmetry": "Bu (⊥ b)", "relative_intensity": 83, "raman_active": false, "kinetic_energy": "F 67%, Cr 33%", "motion": "stretches Cr–F antisymmetrically"}, {"frequency_cm-1": 539, "symmetry": "Bg", "relative_intensity": null, "raman_active": true, "kinetic_energy": "F 68%, Cr 31%", "motion": "stretches Cr–F antisymmetrically"}, {"frequency_cm-1": 544, "symmetry": "Bu (⊥ b)", "relative_intensity": 14, "raman_active": false, "kinetic_energy": "F 84%", "motion": "stretches Cr–F"}, {"frequency_cm-1": 544, "symmetry": "Ag", "relative_intensity": null, "raman_active": true, "kinetic_energy": "F 57%, Cr 42%", "motion": "stretches Cr–F antisymmetrically"}, {"frequency_cm-1": 552, "symmetry": "Ag", "relative_intensity": null, "raman_active": true, "kinetic_energy": "F 57%, Cr 42%", "motion": "stretches Cr–F antisymmetrically"}, {"frequency_cm-1": 553, "symmetry": "Au (∥ b)", "relative_intensity": 0, "raman_active": false, "kinetic_energy": "F 65%, Cr 35%", "motion": "stretches Cr–F antisymmetrically"}, {"frequency_cm-1": 564, "symmetry": "Ag", "relative_intensity": null, "raman_active": true, "kinetic_energy": "F 93%", "motion": "stretches Cr–F"}, {"frequency_cm-1": 564, "symmetry": "Au (∥ b)", "relative_intensity": 29, "raman_active": false, "kinetic_energy": "F 89%", "motion": "stretches Cr–F"}, {"frequency_cm-1": 580, "symmetry": "Bg", "relative_intensity": null, "raman_active": true, "kinetic_energy": "F 81%, Cr 18%", "motion": "stretches Cr–F"}, {"frequency_cm-1": 596, "symmetry": "Bu (⊥ b)", "relative_intensity": 0, "raman_active": false, "kinetic_energy": "F 65%, Cr 34%", "motion": "stretches Cr–F antisymmetrically"}, {"frequency_cm-1": 624, "symmetry": "Bg", "relative_intensity": null, "raman_active": true, "kinetic_energy": "F 59%, Cr 41%", "motion": "stretches Cr–F antisymmetrically"}]}, "ground_state": {"method": "r²SCAN+U", "program": "dft", "energy_above_hull_meV_per_atom": 0, "magnetic_order": "ferromagnetic", "kind_of_order_is_decided_in_this_method": false}, "notes_on_the_results": {"notes": ["The second strongest line, at 537 cm⁻¹, is 83% as strong as the strongest, so a small error could make them change places.", "The Born charges, as means over directions and each element's atoms, are 1.09 for Na, 2.52 for Sr, 2.95 for Cr and −1.09 for F. A line's dipole needn't follow from the mean Born charges, since their principal values run from −1.98 to −0.63 for F.", "The remaining notes are on the crystal's structure and ground state.", "The magnetic order is undecided, since the lowest states are too close to rank with confidence.", "The gap depends on the order: in r²SCAN+U and on the same k-points, another state, with opposed spins and no net moment, has a gap that is 0.08 eV wider."]}, "run_times": {"this_property": ["r²SCAN+U finite-difference Γ-point phonons with their ground state (36 atoms, 24 k-points, spin-polarised): 22 min on 16 vCPUs (Intel Xeon).", "r²SCAN+U single point with Berry-phase polarisation, 55 runs (36 atoms, 36 k-points, spin-polarised): 16 to 86 s each on 16 vCPUs, summing to 49 min.", "HSE06 single point (36 atoms, 6 k-points, spin-polarised): 59 s on 16 vCPUs (Intel Xeon).", "HSE06 DFPT permittivity and Born charges with their ground state (36 atoms, 6 k-points, further k-points of its own for the field's response, spin-polarised): 7.4 min on 32 vCPUs (Intel Xeon).", "Together these used 23 vCPU-hours."]}}